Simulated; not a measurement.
{"formula": "HfMoMn4", "space_group": "F-43m", "property": "relaxed structure and formation energy", "method": {"name": "r²SCAN", "program": "dft", "known_error": "On magnetic metals in our tests, it missed measured formation enthalpies by 0.08 eV per atom and volumes by 2% on average. Its competing phases and elements may have used any of our builds. Put on one zero, their energies agreed within 0.13 meV per atom in nine of ten, but about one magnetic run in fifty ended in another state."}, "notes": ["A learned potential took the relaxation's first steps, and DFT finished it. No distortion of lower symmetry was looked for, except any that an order of spins or orbitals brings, so the crystal may be unstable against one.", "The values with spin–orbit coupling rest on a further run, with no atom moved and the spins started along c. All the others leave it out.", "The hull is built from a list of measured and predicted phases of these elements, in the same method. Most of those were relaxed by a learned potential and then loosely by DFT, which in a few left the potential's cell as it was.", "In our tests the cohesive energies of 22 transition metals missed by 0.4 eV per atom on average, and a compound carries its elements' errors in proportion.", "The states at the Fermi level are averaged over about 0.1 eV.", "The formation energy is relative to hcp Hf, bcc Mo and antiferromagnetic δ-Mn (lower in r²SCAN than its usual form).", "Our list of phases has no other structure of this formula, so none was compared.", "r²SCAN can give a metal moments that are too large, or that the real one lacks, and can choose the wrong order.", "r²SCAN's large moments on Mn made several metals' volumes over 5% too large in our tests."], "caution": "Some of these results are doubtful; see the notes after them.", "structure": {"cell": {"a": 7.093}, "sites": [["Hf", "4a", 0, 0, 0], ["Mo", "4c", 0.25, 0.25, 0.25], ["Mn", "16e", 0.6249, 0.6249, 0.6249]], "relaxed_in": "r²SCAN", "before_relaxation": {"source": "a calculated one from the Alexandria database", "space_group": "F-43m", "cell": {"a": 6.824}, "sites": [["Hf", "4a", 0, 0, 0], ["Mo", "4c", 0.25, 0.25, 0.25], ["Mn", "16e", 0.6256, 0.6256, 0.6256]]}}, "values": {"formation_energy_eV_per_atom": -0.014, "energy_above_hull_meV_per_atom": 82, "cohesive_energy_eV_per_atom": 4.16, "band_gap_eV": 0.0, "states_at_fermi_level_per_eV_per_atom": 0.64, "unenhanced_sommerfeld_coefficient_mJ_per_K2_per_mol_of_atoms": 1.51, "density_g_per_cm3": 9.2, "volume_Å3_per_atom": 14.87, "magnetic_order": "antiferromagnetic", "kind_of_order_is_decided_in_this_method": true, "net_moment_μB_per_formula_unit": 0.0, "formation_energy_with_spin_orbit_eV_per_atom": -0.016, "band_gap_with_spin_orbit_eV": 0.0, "states_at_fermi_level_with_spin_orbit_per_eV_per_atom": 0.66, "dimensions_of_bonding": 3, "is_polar": false, "nearest_neighbours_Å": {"Mn–Mn": 2.5, "Hf–Mn": 2.94, "Mo–Mn": 2.94}, "neighbours": {"Hf": "12 Mn at 2.94 Å and 4 Mo at 3.07 Å", "Mo": "12 Mn at 2.94 Å and 4 Hf at 3.07 Å", "Mn": "6 Mn (3 at 2.50 and 3 at 2.51 Å), 3 Mo at 2.94 Å and 3 Hf at 2.94 Å [icosahedron]"}, "lowest_mixture_of_other_formulas": [{"formula": "HfMn2", "space_group": "P6_3/mmc", "share_of_atoms": 0.5, "formation_energy_eV_per_atom": -0.192, "structure_is_from": "the Materials Project"}, {"formula": "Mn", "share_of_atoms": 0.333}, {"formula": "Mo", "share_of_atoms": 0.167}], "energy_above_that_mixture_meV_per_atom": 82}, "notes_on_the_results": {"notes": ["In its magnetic order, a distortion strains the crystal by up to 1.0% and shifts atoms by up to 0.05 Å, which is averaged out in the structure that is given."]}, "run_times": {"relaxation_and_ground_state": ["The learned potential PET-OMat, first guess at the structure, which DFT may not use (6 atoms): 7 s on 4 vCPUs (AMD EPYC).", "r²SCAN single point, 3 runs (6 atoms, spin-polarised): from 11 s (5×5×5 k-mesh) to 39 s (8×8×8 k-mesh, light settings) on 4 vCPUs (AMD EPYC), summing to 78 s.", "r²SCAN relaxation (6 atoms, 8×8×8 k-mesh, spin-polarised, 5 steps): 18 s on 4 vCPUs (AMD EPYC).", "r²SCAN relaxation, 3 runs (spin-polarised): from 14 s (6 atoms, 8×8×8 k-mesh, 7 steps) to 40 s (12 atoms, 256 k-points, 8 steps) on 16 vCPUs (AMD EPYC), summing to 82 s.", "r²SCAN single point, 17 runs: from 7 s (6 atoms, 8×8×8 k-mesh, light settings) to 54 s (12 atoms, 256 k-points, spin-polarised, light settings) on 4 vCPUs, summing to 7.2 min.", "r²SCAN single point, 7 runs (12 atoms, spin-polarised): from 13 s (256 k-points, light settings) to 43 s (500 k-points) on 16 vCPUs (AMD EPYC), summing to 2.5 min.", "r²SCAN single point with band energies (12 atoms, 500 k-points, bands at 215 k-points, spin-polarised): 75 s on 16 vCPUs (AMD EPYC).", "r²SCAN single point with density of states (12 atoms, 108 k-points, 864-point k-mesh for the density of states, spin-polarised): 28 s on 16 vCPUs (AMD EPYC).", "r²SCAN+SOC single point with density of states (12 atoms, 108 k-points, 864-point k-mesh for the density of states): 71 s on 16 vCPUs (AMD EPYC).", "Together these used 2.4 vCPU-hours."]}}